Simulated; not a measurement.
{"formula": "NbVW2", "space_group": "Immm", "property": "Bader charges", "method": {"name": "r²SCAN, with Bader's analysis of the density", "program": "our DFT code", "known_error": "In our tests on over 100 crystals, our DFT code's and VASP's mean charges of an element differed by 0.01 e in the median, and by about 0.3 e at most, in perchlorates, where our DFT code's match a calculation with all the electrons."}, "notes": ["A Bader charge is not an oxidation state: in a salt it's usually smaller, and in an alloy it also counts how the atoms share the space.", "Our own script averages the atoms' charges, and gives any maximum of the density on a bond between two like atoms of a non-metal or metalloid to those atoms.", "Electrons between the atoms, as in an electride, count as an atom's unless the density has a maximum there.", "The values leave out spin–orbit coupling."], "values": {"mean_charges_e": {"Nb": 0.49, "V": 0.62, "W": -0.56}, "mean_basin_volumes_Å3": {"Nb": 14.9, "V": 11.2, "W": 18.3}}, "structure": {"cell": {"a": 3.145, "b": 4.497, "c": 8.877}, "sites": [["Nb", "2a", 0, 0, 0], ["V", "2c", 0.5, 0.5, 0], ["W", "4j", 0.5, 0, 0.2537]], "relaxed_in": "r²SCAN", "starting_structure": "a calculated one, made by putting other elements into a structure from the Materials Project or the Crystallography Open Database and relaxing it with the learned potential PET-OMat"}, "ground_state": {"method": "r²SCAN", "program": "our DFT code", "energy_above_hull_meV_per_atom": 45, "magnetic_order": "none"}, "run_times": {"this_property": ["Our DFT code, r²SCAN single point with Bader charges (4 atoms, 3,456 k-points): 38 s on 4 vCPUs (AMD EPYC)."]}}